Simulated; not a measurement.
{"series": "one dangling bond's passivants (at H180, a dangling bond on N, backed by two Si) in a stack of Si₃N₄ on the polar faces of Al₀.₂₅Ga₀.₇₅N, by the passivant", "what_changes": "the passivant", "about": "These values are gathered from the members' own records, and the series may have further members that aren't given here. A pair of members is compared in the methods that have both. The methods disagree on it if two put it in opposite orders, each by more than any stated margin, and it's otherwise too close to tell if one is within that margin. Signs are counted likewise. A percentage is null where the mean size is within the margin. Agreement between methods doesn't show that they're right.", "quantities": [{"quantity": "the binding energy against the free atoms or radicals, in eV, with the Fermi level at mid-gap in Al₀.₂₅Ga₀.₇₅N", "methods_and_checks": ["Plane-wave PAW DFT, with waves that fade out about a cutoff of 510 eV and end at 561, the one k-point (¼, ¼, ¼) and 0.01 eV of Gaussian smearing. The meta-GGA r²SCAN and the screened hybrid HSE06 each relaxed all the atoms, at a fixed lattice. The learned potential PET-MAD proposed the forms. Each defect is in its lowest held charge, and a group such as OH is whole unless a note says otherwise. A layer's band edges are calculated apart, in the same functional on a k-mesh, and lined up by the potential at its inner atoms. They are the bulk material's, and lack a thin layer's confinement, though a monolayer's are those of the lone sheet. A crystal's have r²SCAN's shift from spin–orbit coupling, which nothing else has, and a glass's lie in the tails of its bands. Against 10 measured activation energies of H₂'s reaction with dangling bonds and of the H's loss, with zero-point terms, HSE06 was 0.35 eV off on average (16% of their size). That missed our marks, but beat predicting no change between like cases. The others' mean misses were: HISS 0.36 eV (17%), r²SCAN 0.39 eV (18%). At the Si and Ge of a channel, its barriers counted from H₂ in the gas were on average 0.33 eV too low (21%), and its energies to free an H atom 0.48 eV too high (18%). Some of the measured barriers count from H₂ dissolved in the oxide, which could move that first error by 0.1 eV (6%) either way. Those are all in Si, SiGe, SiC or SiO₂, and no other material's, passivant's or step's energy was checked. r²SCAN's anharmonic X–H stretches were on average 2.6% from 12 measured ones, some of them on free surfaces. That failed our check, as it did no better between like cases than predicting no change. Against 10 measured levels of dangling bonds at Si and SiC under SiO₂, HSE06 was 0.58 eV off on average (28% of the gap). That failed our check, as it did no better between like cases than predicting no change. On Si its +1/0 levels were on average 0.31 eV too low (28%), and its 0/−1 levels 0.13 eV too high (12%). On SiC those of a C adatom over a second-layer C, which may not be the measured centre, were 2.01 eV too high (62%). On the hollow site, which was tried afterwards, its +1/0 level was 0.43 eV too low (13%), and its 0/−1 level 0.92 eV too high (28%). Against 46 measured levels of main-group defects in bulk crystals, placed in the middle of such stacks' channels, HSE06 gave a value for 43, and was 0.13 eV off on average (7% of the gap). That missed our marks, but beat predicting no change between like cases. Against 24 measured levels of transition metals placed likewise, HSE06 was 0.18 eV off on average (13% of the gap). That passed our check. Against 9 measured levels in insulators, which are less surely assigned, HSE06 gave a value for 7, and was 0.54 eV off on average (8% of the insulator's calculated gap), mostly too low. That missed our marks, but beat predicting no change between like cases. Against 36 measured valence offsets at insulators, HSE06 was 0.73 eV off on average (36% of their size), mostly too low. That missed our marks, but beat predicting no change between like cases. HSE06's isotropic hyperfine couplings were a median of 22% from 9 measured ones. That missed our marks, but beat predicting no change between like cases. For Si₃N₄ on the polar faces of Al₀.₂₅Ga₀.₇₅N, the HSE06 barrier for holes from Al₀.₂₅Ga₀.₇₅N into amorphous Si₃N₄, at its (0001) face, is 0.83 eV (19% of the latter layer's calculated gap) under one laboratory's measurement. For Si₃N₄ on the polar faces of Al₀.₂₅Ga₀.₇₅N, the HSE06 barrier for electrons from Al₀.₂₅Ga₀.₇₅N into amorphous Si₃N₄, at its (0001) face, is 0.70 eV (94%) over one laboratory's measurement. At the nitride's K centre (a dangling bond on Si with three N behind it), HSE06 had the neutral's spin on that Si, as measured, at 6 of 6 sites, and the measured negative U at 2 of 6 sites (with no value at 1). The mean of its two levels was 1.22 eV too low (27% of the gap). This is no independent check. "], "members": [{"member": "F", "note": "At mid-gap HSE06 has the charge −1 when bare, and 0 with the passivant. The stack was built round an H atom at this site, so a larger passivant may have less room than one that was there as the insulator grew. In HSE06's charge −1 the passivant has left the defect's own atoms, and bonds to Si210. In HSE06's charge −2 the passivant has left the defect's own atoms, and bonds to Si199 and Si210. Bare: In HSE06's charge +1 every held start rebonded, so that the defect left the site at which it was made, or spread into the glass. A level to a charge that stayed includes that rearrangement, which needn't be undone when the carrier returns. With the passivant: In HSE06's charge −1 and −2 every held start rebonded, so that the defect left the site at which it was made, or spread into the glass. A level to a charge that stayed includes that rearrangement, which needn't be undone when the carrier returns. With the passivant: In r²SCAN charge 0 lies 0.22 eV lower, by its relaxation alone, once the defect has moved to a site nearby, which isn't counted here. With the passivant: In HSE06's charge +1 one of the stack's own H atoms has left its bond (N177–H178), which makes another defect. Its energy and levels include that reaction. ", "HSE06": 2.13, "HISS": 2.11, "r²SCAN": 2.32}, {"member": "H", "note": "At mid-gap HSE06 has the charge −1 when bare, and 0 with the passivant. Bare: In HSE06's charge +1 every held start rebonded, so that the defect left the site at which it was made, or spread into the glass. A level to a charge that stayed includes that rearrangement, which needn't be undone when the carrier returns.", "HSE06": 4.47, "HISS": 4.53, "r²SCAN": 4.27}], "agreement": {"margin": 0.05, "all methods": {"on_each_member's_sign": {"agree": 2, "disagree": 0}, "on_each_pair's_order": {"agree": 1, "disagree": 0}}, "HISS against HSE06": {"on_each_member's_sign": {"agree": 2, "disagree": 0}, "on_each_pair's_order": {"agree": 1, "disagree": 0}, "mean_difference": 0.02, "mean_absolute_difference_as_percent_of_the_mean_size": 1.2, "mean_absolute_difference_in_changes_between_members_as_percent_of_their_mean_size": 3.4}, "r²SCAN against HSE06": {"on_each_member's_sign": {"agree": 2, "disagree": 0}, "on_each_pair's_order": {"agree": 1, "disagree": 0}, "mean_difference": -0.005, "mean_absolute_difference_as_percent_of_the_mean_size": 5.9, "mean_absolute_difference_in_changes_between_members_as_percent_of_their_mean_size": 16.7}}}, {"quantity": "the energy that passivation takes up, in eV, with atoms exchanged with their elements and the Fermi level at mid-gap in Al₀.₂₅Ga₀.₇₅N", "methods_and_checks": ["Plane-wave PAW DFT, with waves that fade out about a cutoff of 510 eV and end at 561, the one k-point (¼, ¼, ¼) and 0.01 eV of Gaussian smearing. The meta-GGA r²SCAN and the screened hybrid HSE06 each relaxed all the atoms, at a fixed lattice. The learned potential PET-MAD proposed the forms. Each defect is in its lowest held charge, and a group such as OH is whole unless a note says otherwise. A layer's band edges are calculated apart, in the same functional on a k-mesh, and lined up by the potential at its inner atoms. They are the bulk material's, and lack a thin layer's confinement, though a monolayer's are those of the lone sheet. A crystal's have r²SCAN's shift from spin–orbit coupling, which nothing else has, and a glass's lie in the tails of its bands. Against 10 measured activation energies of H₂'s reaction with dangling bonds and of the H's loss, with zero-point terms, HSE06 was 0.35 eV off on average (16% of their size). That missed our marks, but beat predicting no change between like cases. The others' mean misses were: HISS 0.36 eV (17%), r²SCAN 0.39 eV (18%). At the Si and Ge of a channel, its barriers counted from H₂ in the gas were on average 0.33 eV too low (21%), and its energies to free an H atom 0.48 eV too high (18%). Some of the measured barriers count from H₂ dissolved in the oxide, which could move that first error by 0.1 eV (6%) either way. Those are all in Si, SiGe, SiC or SiO₂, and no other material's, passivant's or step's energy was checked. r²SCAN's anharmonic X–H stretches were on average 2.6% from 12 measured ones, some of them on free surfaces. That failed our check, as it did no better between like cases than predicting no change. Against 10 measured levels of dangling bonds at Si and SiC under SiO₂, HSE06 was 0.58 eV off on average (28% of the gap). That failed our check, as it did no better between like cases than predicting no change. On Si its +1/0 levels were on average 0.31 eV too low (28%), and its 0/−1 levels 0.13 eV too high (12%). On SiC those of a C adatom over a second-layer C, which may not be the measured centre, were 2.01 eV too high (62%). On the hollow site, which was tried afterwards, its +1/0 level was 0.43 eV too low (13%), and its 0/−1 level 0.92 eV too high (28%). Against 46 measured levels of main-group defects in bulk crystals, placed in the middle of such stacks' channels, HSE06 gave a value for 43, and was 0.13 eV off on average (7% of the gap). That missed our marks, but beat predicting no change between like cases. Against 24 measured levels of transition metals placed likewise, HSE06 was 0.18 eV off on average (13% of the gap). That passed our check. Against 9 measured levels in insulators, which are less surely assigned, HSE06 gave a value for 7, and was 0.54 eV off on average (8% of the insulator's calculated gap), mostly too low. That missed our marks, but beat predicting no change between like cases. Against 36 measured valence offsets at insulators, HSE06 was 0.73 eV off on average (36% of their size), mostly too low. That missed our marks, but beat predicting no change between like cases. HSE06's isotropic hyperfine couplings were a median of 22% from 9 measured ones. That missed our marks, but beat predicting no change between like cases. For Si₃N₄ on the polar faces of Al₀.₂₅Ga₀.₇₅N, the HSE06 barrier for holes from Al₀.₂₅Ga₀.₇₅N into amorphous Si₃N₄, at its (0001) face, is 0.83 eV (19% of the latter layer's calculated gap) under one laboratory's measurement. For Si₃N₄ on the polar faces of Al₀.₂₅Ga₀.₇₅N, the HSE06 barrier for electrons from Al₀.₂₅Ga₀.₇₅N into amorphous Si₃N₄, at its (0001) face, is 0.70 eV (94%) over one laboratory's measurement. At the nitride's K centre (a dangling bond on Si with three N behind it), HSE06 had the neutral's spin on that Si, as measured, at 6 of 6 sites, and the measured negative U at 2 of 6 sites (with no value at 1). The mean of its two levels was 1.22 eV too low (27% of the gap). This is no independent check. "], "members": [{"member": "F", "note": "At mid-gap HSE06 has the charge −1 when bare, and 0 with the passivant. The stack was built round an H atom at this site, so a larger passivant may have less room than one that was there as the insulator grew. In HSE06's charge −1 the passivant has left the defect's own atoms, and bonds to Si210. In HSE06's charge −2 the passivant has left the defect's own atoms, and bonds to Si199 and Si210. Bare: In HSE06's charge +1 every held start rebonded, so that the defect left the site at which it was made, or spread into the glass. A level to a charge that stayed includes that rearrangement, which needn't be undone when the carrier returns. With the passivant: In HSE06's charge −1 and −2 every held start rebonded, so that the defect left the site at which it was made, or spread into the glass. A level to a charge that stayed includes that rearrangement, which needn't be undone when the carrier returns. With the passivant: In r²SCAN charge 0 lies 0.22 eV lower, by its relaxation alone, once the defect has moved to a site nearby, which isn't counted here. With the passivant: In HSE06's charge +1 one of the stack's own H atoms has left its bond (N177–H178), which makes another defect. Its energy and levels include that reaction. ", "HSE06": -1.35, "HISS": -1.46, "r²SCAN": -1.46}, {"member": "H", "note": "At mid-gap HSE06 has the charge −1 when bare, and 0 with the passivant. Bare: In HSE06's charge +1 every held start rebonded, so that the defect left the site at which it was made, or spread into the glass. A level to a charge that stayed includes that rearrangement, which needn't be undone when the carrier returns.", "HSE06": -2.21, "HISS": -2.26, "r²SCAN": -1.93}], "agreement": {"margin": 0.05, "all methods": {"on_each_member's_sign": {"agree": 2, "disagree": 0}, "on_each_pair's_order": {"agree": 1, "disagree": 0}}, "HISS against HSE06": {"on_each_member's_sign": {"agree": 2, "disagree": 0}, "on_each_pair's_order": {"agree": 1, "disagree": 0}, "mean_difference": -0.08, "mean_absolute_difference_as_percent_of_the_mean_size": 4.5, "mean_absolute_difference_in_changes_between_members_as_percent_of_their_mean_size": 7.0}, "r²SCAN against HSE06": {"on_each_member's_sign": {"agree": 2, "disagree": 0}, "on_each_pair's_order": {"agree": 1, "disagree": 0}, "mean_difference": 0.085, "mean_absolute_difference_as_percent_of_the_mean_size": 11.0, "mean_absolute_difference_in_changes_between_members_as_percent_of_their_mean_size": 45.3}}}]}